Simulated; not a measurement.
{"formula": "KCoNpS3", "space_group": "P2_1/m", "property": "band gap", "method": {"name": "HSE06, without phonons or spin–orbit coupling", "program": "dft", "known_error": "In our tests HSE06 left no gap in two magnets that are measured to have one of about 1 eV or more."}, "notes": ["The calculation keeps the crystal's symmetry, so it could miss a gap that needs orbitals or charges to order, or atoms to pair.", "The remaining notes are on the crystal's structure and ground state.", "A partly filled 5f shell has several states in r²SCAN, and a calculation can end in one that is up to 0.1 eV per atom above the lowest, with another gap and another ranking of the magnetic orders.", "The ground state's moments on neptunium are the spins alone, without the orbital moments that spin–orbit coupling brings. The real moments on neptunium, and their order, may be quite different, or they may vanish.", "r²SCAN puts the filled 5f levels of neptunium too high and the empty ones too low, which can close a gap.", "The ground state's two gaps alone don't show whether spin–orbit coupling has inverted the bands.", "r²SCAN can give a metal moments that are too large, or that the real one lacks, and can choose the wrong order."], "caution": "The crystal's structure or ground state is in some doubt; see the notes after the results.", "values": {"band_gap_eV": 0.0}, "structure": {"cell": {"a": 8.773, "b": 3.988, "c": 9.067, "beta": 107.54}, "sites": [["K", "2e", 0.1956, 0.25, 0.2284], ["Co", "2e", 0.0854, 0.25, 0.5789], ["Np", "2e", 0.6788, 0.25, 0.1633], ["S", "2e", 0.1159, 0.25, 0.8472], ["S", "2e", 0.5431, 0.25, 0.8461], ["S", "2e", 0.8043, 0.25, 0.4761]], "relaxed_in": "r²SCAN", "starting_structure": "a calculated one from the Alexandria database"}, "ground_state": {"method": "r²SCAN", "program": "dft", "energy_above_hull_meV_per_atom": 32, "band_gap_eV": 0.0, "band_gap_with_spin_orbit_eV": 0.05, "magnetic_order": "antiferromagnetic", "kind_of_order_is_decided_in_this_method": false}, "notes_on_the_results": {"notes": ["The remaining notes are on the crystal's structure and ground state.", "The magnetic order is undecided, since the lowest states are too close to rank with confidence.", "The ground state's bands, in r²SCAN, touch or overlap only slightly, and that functional can close a real gap."]}, "run_times": {"this_property": ["HSE06 single point with band energies, 4 runs (24 atoms, 30 k-points, bands at 10 k-points, spin-polarised): 64 min to 4.3 h each on 32 vCPUs (Intel Xeon), summing to 11 h.", "PBEsol+U single point, 3 runs (24 atoms, 6 k-points, spin-polarised): 24 to 94 s each on 4 vCPUs (Intel Xeon), summing to 2.8 min.", "PBEsol+U search for the lowest filling of the orbitals (24 atoms, 6 k-points, spin-polarised, light settings): 4.7 min on 4 vCPUs (Intel Xeon).", "Together these used 339 vCPU-hours."]}}